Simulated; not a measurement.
{"formula": "CuCdGaS3", "space_group": "Cm", "property": "point defect", "of": {"defect": "Cu on Ga's site"}, "method": {"name": "r²SCAN supercell at one k-point, searched from several starting structures in PBEsol, corrected for its size, and set against HSE06's band edges", "program": "VASP 6.6.1, with our DFT code for the band edges and the permittivity, and pydefect 0.10.1 for the correction", "known_error": "This sort of defect wasn't checked systematically, but donors' levels deeper than 0.1 eV were 0.4 eV from measured ones on average, and anion vacancies' 0.6 eV; formation energies were 0.5 eV off for Schottky and Frenkel pairs, nearly all in halides, and a like calculation of neutral oxygen vacancies was 0.8 eV off."}, "notes": ["Charges from 0 to −4 were calculated, in a supercell of 48 atoms whose images lie 9.5 Å apart. There, at one mean-value k-point, away from Γ, VASP relaxed 15 defect structures with PBEsol, and then, with r²SCAN, the best at each charge that the defect held. A relaxation stops, often at its first step in the second functional, once it is predicted to gain under 4 meV more in the first or 8 meV in the second, and that gain is counted. One that runs out of steps may have up to 50 meV left. The size correction (after Kumagai and Oba) uses a static permittivity of 9.8 to 11.1 by axis.", "The remaining notes are on the crystal's structure and ground state.", "r²SCAN puts Cu's and Ag's filled d levels too high, so such a compound's gap is typically 0.6 to 1.1 eV too narrow, and can close."], "caution": "Some of these results are doubtful; see the notes after them.", "structure": {"cell": {"a": 12.859, "b": 3.847, "c": 5.548, "beta": 115.39}, "sites": [["Cu", "2a", 0, 0, 0], ["Cd", "2a", 0.3315, 0, 0.3166], ["Ga", "2a", 0.6579, 0, 0.6318], ["S", "2a", 0.1497, 0, 0.87], ["S", "2a", 0.5075, 0, 0.2279], ["S", "2a", 0.8307, 0, 0.6121]], "relaxed_in": "r²SCAN", "starting_structure": "a calculated one, made by putting other elements into a structure from the Materials Project or the Crystallography Open Database and relaxing it with the learned potential PET-OMat"}, "values": {"host_band_gap_eV": 1.42, "stable_charges": [0, -1, -2], "further_charges_may_be_stable": true, "transition_levels": [{"charges": "0/-1", "above_valence_band_eV": 0.41, "below_conduction_band_eV": 1.01}, {"charges": "-1/-2", "above_valence_band_eV": 1.17, "below_conduction_band_eV": 0.25}], "formation_energy_with_fermi_level_at_valence_band_top_eV": {"0": 0.5, "-1": 0.91, "-2": 2.07}, "formation_energy_with_fermi_level_in_mid_gap_eV": 0.2, "growth_for_these_energies": {"favours_the_defect": "most", "chemical_potentials_from_elements_at_0_K_eV": {"Cu": -0.02, "Ga": -1.55}, "in_equilibrium_with": ["the phases into which the crystal would decompose, in its place", "solid CuGaS₂ from the Materials Project", "solid Cu₂GaS₃ from Alexandria"]}, "opposite_growth": {"chemical_potentials_from_elements_at_0_K_eV": {"Cu": -0.04, "Ga": -0.3}, "in_equilibrium_with": ["the phases into which the crystal would decompose, in its place", "solid CuGaS₂ from the Materials Project", "solid GaS from the Materials Project"], "adds_to_formation_energy_eV": 1.27}, "unpaired_electrons": {"0": 0, "-1": 1, "-2": 0}, "capture_of_a_carrier": {"charge_before": 0, "captures": "electron", "zero_phonon_line_eV": 1.01, "relaxation_energy_eV": 0.07, "mean_phonon_energy_meV": null, "huang_rhys_factor": null, "classical_barrier_to_nonradiative_capture_eV": null, "emission_peak_if_radiative_eV": 0.94, "emission_width_at_300_K_eV": 0.14}}, "ground_state": {"method": "r²SCAN", "program": "our DFT code", "energy_above_hull_meV_per_atom": 28, "magnetic_order": "none"}, "notes_on_the_results": {"notes": ["Aligned by the mean electrostatic potential, HSE06's valence-band top lies 0.68 eV below r²SCAN's, and its conduction-band bottom 0.17 eV above r²SCAN's, whose gap is 0.57 eV with the supercell's settings. Unless it is said below, a deep level stays put while those edges move, so its depth changes by that edge's shift.", "At a charge of −2, it has 4 S at 2.26 to 2.34 Å, where Ga had 4 S at 2.25 to 2.36 Å. At a charge of −1, with one unpaired electron and 64% of the atoms' spin on three Cu and one S, it has 4 S at 2.25 to 2.35 Å, where Ga had 4 S at 2.25 to 2.36 Å. At a charge of 0, it has 4 S at 2.25 to 2.34 Å, where Ga had 4 S at 2.25 to 2.36 Å.", "These energies put the crystal 28 meV per atom above its competing phases of other formulas, which is within the functional's error, so it is taken as level with them, which narrows the chemical potentials' range or fixes them.", "At a charge of 0 the defect can capture an electron from the conduction-band bottom, which frees 1.01 eV. The atoms then move, by 0.7 amu^½ Å in mass-weighted distance, and give 0.07 eV to phonons, so the emission peaks at 0.94 eV. Of that relaxation, 0.06 eV is the correction for the cell's size, mostly for the ions' polarisation beyond it. The motion and its forces are only those within the cell. They relax too little within the cell for the phonons' energy to be told from noise, but by a classical estimate the band is 0.14 eV wide at half its height at 300 K. As it came, that energy is 27 meV, for a Huang–Rhys factor of 2.6, which is only for information. The two states' parabolas cross 3.2 eV up, which is the classical barrier to capture without light. Any error in HSE06's gap passes into these energies. With so little relaxation the barrier can't be told from noise either. In our tests in GaN, this method's emission peaks were 0.15 to 0.9 eV too low.", "Where Cu has a partly filled d or f shell, its levels are less sure, since r²SCAN misplaces such a shell. No run was made at a positive charge, since the search stops where PBEsol shows no level of the defect's own for more holes, so such a state isn't ruled out. That near the conduction-band bottom, and at so high a charge, (−1/−2) may not lie in the gap at all, given the error of the correction for the cell's size.", "With the Fermi level less than 0.51 eV below the conduction-band bottom its energy is below zero, so it would form until it had pushed the Fermi level back.", "The level (0/−1) lies inside r²SCAN's own valence band, and would leave the gap if it moved with that edge to HSE06's. The depth of the level (−1/−2) is nearly all the valence-band top's move to HSE06's and the size correction, so it may in truth be shallow. Only the nearest neighbours are listed, so longer bonds may be left out."]}, "run_times": {"this_property": ["Our DFT code, r²SCAN single point (6 atoms, 64 k-points): 9 s on 4 vCPUs (AMD EPYC).", "Our DFT code, HSE06 single point with band energies (6 atoms, 135 k-points, bands at 1 k-point): 70 s on 16 vCPUs (AMD EPYC).", "Our DFT code, r²SCAN single point with band energies (6 atoms, 144 k-points, bands at 4 k-points): 10 s on 4 vCPUs (AMD EPYC).", "Our DFT code, r²SCAN DFPT Γ-point phonons, permittivity and Born charges with their ground state (6 atoms, 320 k-points, further k-points of its own for the field's response): 63 s on 16 vCPUs (AMD EPYC).", "pydefect, finite-size charge corrections, 23 runs: 2 to 4 s each on 4 vCPUs, summing to 54 s.", "Its runs, timed or not, include those on the perfect crystal, and any on an element, but not those behind its hull of competing phases."]}}